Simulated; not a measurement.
{"formula": "BaCu2Sb2", "space_group": "P4/nmm", "property": "phonon-limited electrical resistivity", "method": {"name": "An attempt at harmonic phonons and their coupling to the electrons by linear response in PBEsol, with spin–orbit coupling", "program": "dft", "known_error": "In our tests on 16 heavy metals it gave 0.6 to 1.3 times the measured resistivities, and typically 0.85 times."}, "notes": ["The second relaxation has no spin–orbit coupling.", "It's in PBEsol since we don't run r²SCAN's linear response with spin–orbit coupling."], "values": {"resistivity_300K_microohm_cm": null}, "structure": {"origin_choice": 2, "cell": {"a": 4.696, "c": 10.714}, "sites": [["Ba", "2c", 0.25, 0.25, 0.239], ["Cu", "2a", 0.75, 0.25, 0], ["Cu", "2c", 0.25, 0.25, 0.6265], ["Sb", "2b", 0.75, 0.25, 0.5], ["Sb", "2c", 0.25, 0.25, 0.8745]], "relaxed_in": "r²SCAN", "starting_structure": "a calculated one from the Materials Project"}, "ground_state": {"method": "r²SCAN", "program": "dft", "energy_above_hull_meV_per_atom": 0, "magnetic_order": "none"}, "notes_on_the_results": {"notes": ["No value is given. Its phonons are real at the calculated wavevectors but come out imaginary between them, as they do in a crystal that is nearly unstable, or on a mesh that is too coarse. One such is 0.6i meV, which may be a real instability or the interpolation's fault. There were 2 runs, in which the phonons' mesh, the k-points and the Fermi surface's mesh stood for supercells of the following widths. At 13, 39 and 105 Å, some phonons came out imaginary between the calculated wavevectors. At 17, 34 and 101 Å, the same happened. No larger mesh was tried, by our limits on a calculation's memory and time. For the linear response, the crystal was first relaxed again in PBEsol, where its volume is 3.9% smaller."]}, "run_times": {"this_property": ["PBEsol single point, 2 runs (10 atoms): 8 s (75 k-points) and 19 s (384 k-points) on 4 vCPUs (Intel Xeon).", "PBEsol relaxation (10 atoms, 192 k-points, 5 steps): 48 s on 4 vCPUs (Intel Xeon).", "PBEsol+SOC DFPT electron–phonon coupling with its ground state, Boltzmann resistivity and Eliashberg equations, completed despite an imaginary phonon, 2 runs (10 atoms): 45 min (128 k-points, 16-point q-mesh, 3,456-point fine k- and q-mesh) and 3.0 h (216 k-points, 8-point q-mesh, 4,096-point fine k- and q-mesh) on 60 vCPUs.", "Together these used 228 vCPU-hours."]}}